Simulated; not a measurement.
{"formula": "La2GdMg3Pt2Au", "space_group": "Amm2", "property": "Bader charges", "method": {"name": "r²SCAN, with Bader's analysis of the density", "program": "our DFT code", "known_error": "In our tests on over 100 crystals, our DFT code's and VASP's mean charges of an element differed by 0.01 e in the median, and by about 0.3 e at most, in perchlorates, where our DFT code's match a calculation with all the electrons."}, "notes": ["A Bader charge is not an oxidation state: in a salt it's usually smaller, and in an alloy it also counts how the atoms share the space.", "Our own script averages the atoms' charges, and gives any maximum of the density on a bond between two like atoms of a non-metal or metalloid to those atoms.", "Electrons between the atoms, as in an electride, count as an atom's unless the density has a maximum there.", "The values leave out spin–orbit coupling.", "The remaining notes are on the crystal's structure and ground state.", "r²SCAN can choose the wrong magnetic order in a metal."], "structure": {"cell": {"a": 4.128, "b": 13.334, "c": 7.626}, "sites": [["La", "4d", 0, 0.2106, 0], ["Gd", "2a", 0, 0, 0.3728], ["Mg", "2b", 0.5, 0, 0.0362], ["Mg", "4e", 0.5, 0.1181, 0.6646], ["Pt", "4e", 0.5, 0.1627, 0.2915], ["Au", "2a", 0, 0, 0.7843]], "relaxed_in": "r²SCAN", "starting_structure": "a calculated one from the Open Quantum Materials Database"}, "values": {"mean_charges_e": {"La": 1.36, "Gd": 1.47, "Mg": 1.36, "Pt": -2.55, "Au": -3.18}, "mean_basin_volumes_Å3": {"La": 23.4, "Gd": 19.6, "Mg": 8.2, "Pt": 37.3, "Au": 44.2}}, "ground_state": {"method": "r²SCAN", "program": "our DFT code", "energy_above_hull_meV_per_atom": 5, "magnetic_order": "antiferromagnetic"}, "run_times": {"this_property": ["Our DFT code, r²SCAN single point with Bader charges (18 atoms, 240 k-points, spin-polarised): 2.5 min on 16 vCPUs (AMD EPYC)."]}}